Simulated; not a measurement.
{"material": "amorphous SiO₂/largely crystalline HfO₂ with an oxide layer of 50% Eu and 50% Lu, at 10.9×10¹⁴ cations/cm²", "family": "thinner and thicker dipole layers between amorphous silica and largely crystalline hafnia", "design": {"dopant": "Eu", "codopant": "Lu", "share": 50, "cations": 12}, "added_cations_1e14_per_cm2": {"Eu": 5.44, "Lu": 5.44}, "method": "Learned potentials made this structure. NEP89 quenched the two films, and PET-MAD relaxed them, and then, with every mass set to 25 u, melted the middle of the stack at 5000 K, held it at 3200 K for 4.5 ps, cooled it to 1400 K in 9 ps and then to 100 K, and relaxed it. r²SCAN in VASP at 420 eV (PAW, Γ point, dipole correction) then relaxed it for up to 12 steps, towards 0.12 eV/Å. Atoms tagged 0 stayed where the potentials put them, and those tagged 2 moved as one body. A threshold shift is the vacuum step of a blank, which is the same stack with a layer of HfO₂, less this stack's. The learned potential is poor for open 4f shells, so it melted Y in place of Eu, and only the DFT relaxation tells the two apart. There Eu is trivalent, with its 4f electrons held in the core, so their levels are left out of the gap. Our DFT code has no PAW file of Eu, Gd or Yb with 4f in the core, so VASP calculated these cells. The undoped ones are our DFT code's. The blank's layer has as many cations as this one. What HSE06 adds to the blank is taken from a blank with eight. No cell was tested for whether bonds still join the silica to the hafnia.", "check_against_measurements": "At this dose the method failed its check. With La, Al and Y, mean shifts from the blank were 0.37 V off, where predicting no shift gives 0.29, though the three came out in the measured order. From the stack with no layer, which wasn't the check's zero, they were 0.20 V off. The measured values were interpolated or scaled from other doses, and the other elements and quantities are unchecked at this one. No measured shift was compared for Eu. No measured shift was compared for Lu.", "limits": "There is no silicon channel, gate metal or fixed charge, and the layer was put at the interface by hand. The potentials have no explicit long-range electrostatics. PET-MAD's energies favour large dipoles more than r²SCAN's do, so it probably exaggerates differences between layers. The slab's free faces can set its gap. The melt's height is fixed by an assumed volume for each oxide, which the added thickness mostly repeats.", "note": "This is one small glass. Its step scatters from glass to glass by 0.6 to 1.2 V, depending on the layer, so only the mean of many is a prediction. A state's shares are of its weight inside VASP's PAW spheres, and another division would give other shares.", "zero_of_the_shifts": "The blank only adds HfO₂ to HfO₂, which should shift nothing, yet its vacuum step lies 0.41 ± 0.05 V from that of the stack with no layer, for an unknown cause. So the zero of these shifts is unsure by about that much, and those from the blank were mostly more negative than the measured ones.", "threshold_shift_of_all_cells_V": {"mean": -0.545, "standard_error": 0.083, "cells": 128, "mean_from_the_stack_with_no_layer": -0.135}, "r2SCAN": {"vacuum_step_hafnia_less_silica_eV": 1.056, "slab_gap_eV": 3.219, "highest_filled_state_shares": {"O": 0.9, "Si": 0.0, "Hf": 0.05, "Eu": 0.04, "Lu": 0.0}, "lowest_empty_state_shares": {"O": 0.49, "Si": 0.24, "Hf": 0.0, "Eu": 0.19, "Lu": 0.08}, "threshold_shift_V": -2.888, "largest_force_left_eV_per_angstrom": 0.483, "dopants": {"Eu": {"effective_coordination_number": 5.38, "oxygen_bond_angstrom": 2.302, "share_of_its_oxygens_on_Si": 0.38, "share_of_its_oxygens_on_Hf": 0.59}, "Lu": {"effective_coordination_number": 4.46, "oxygen_bond_angstrom": 2.143, "share_of_its_oxygens_on_Si": 0.56, "share_of_its_oxygens_on_Hf": 0.41}}, "Si_O_Si_bridges": 37, "oxygens_on_one_Si": 22, "O_O_bonds": 0}, "structure_from_the_learned_potentials": {"cell_angstrom": [10.5, 10.5, 31.0], "elements": "O Si O Si O O O Si Si Si Si O O O O O O O Si O O O O O O O O Si Si O O O Si Si Si Si O O O O O Si O Si Si O O Si O O O Si Si Si O O Si O O O O O O O O O O Si Si O O Si O O O Hf Hf O O O O Hf Hf O O Hf O O O Hf Hf O Hf O O O O O O Hf Hf Hf O Hf Hf O O O O O O O O O Hf Hf Hf O O O O Hf Hf O O O Hf O O Hf O Hf Hf O Hf O O O O Hf O O O O O Eu O Lu Lu Eu O Eu Lu O O O Eu O O Eu O Lu Lu O O O O Lu O O O O Eu O", "tags": "000111001000100001110011001000101100001100001110000111111100111110111110122111221122221221111121112222111211111111122221222222111121212122122222111111111111111111111111111111", "positions_angstrom": [[5.39, 8.342, 6.104], [2.246, 3.444, 6.188], [2.34, 6.485, 8.172], [8.948, 8.875, 12.536], [9.048, 5.212, 10.983], [9.677, 7.359, 12.89], [1.194, 2.421, 5.471], [0.856, 8.887, 6.687], [7.732, 4.45, 10.358], [4.861, 2.137, 6.803], [2.404, 6.354, 6.543], [0.125, 1.775, 7.796], [9.341, 9.312, 10.962], [1.341, 10.381, 6.249], [5.27, 7.155, 8.42], [6.27, 3.005, 6.815], [5.158, 4.375, 8.663], [1.647, 2.126, 10.132], [10.253, 7.257, 14.524], [10.1, 3.304, 15.942], [3.773, 2.955, 5.896], [7.704, 4.504, 8.698], [9.398, 10.105, 17.09], [8.493, 5.314, 16.616], [3.962, 6.274, 6.174], [1.108, 8.76, 8.284], [2.457, 7.689, 10.522], [6.443, 4.4, 7.668], [5.823, 9.786, 6.718], [7.312, 9.922, 6.129], [7.314, 0.343, 10.393], [1.628, 7.661, 5.948], [2.177, 3.232, 11.254], [6.856, 1.684, 11.154], [0.986, 2.712, 8.776], [5.941, 8.342, 9.276], [6.418, 5.698, 6.675], [5.719, 9.681, 8.347], [9.369, 10.016, 13.553], [7.388, 8.399, 12.664], [4.353, 1.982, 8.354], [0.433, 1.247, 6.292], [5.031, 0.62, 6.244], [8.786, 10.09, 6.682], [9.368, 8.837, 18.057], [5.241, 8.161, 10.692], [8.609, 4.639, 13.963], [1.553, 7.498, 9.186], [9.752, 8.802, 6.419], [9.444, 0.815, 5.83], [1.853, 4.984, 5.853], [4.235, 6.029, 17.96], [0.087, 5.138, 10.44], [9.352, 4.626, 15.37], [0.1, 7.777, 18.004], [3.107, 7.235, 17.95], [6.366, 2.018, 14.216], [5.461, 2.296, 10.592], [0.121, 3.906, 9.423], [8.699, 10.322, 8.297], [7.554, 8.291, 9.427], [2.647, 2.461, 12.515], [6.53, 5.271, 11.102], [0.308, 6.575, 9.74], [8.96, 5.701, 19.678], [2.088, 3.343, 7.787], [1.105, 1.19, 15.267], [8.303, 9.71, 9.763], [4.581, 3.074, 9.51], [7.886, 2.907, 10.864], [3.464, 3.901, 10.388], [5.295, 6.881, 6.818], [6.123, 8.794, 15.819], [7.888, 0.627, 25.525], [7.56, 9.377, 23.712], [4.859, 5.843, 21.381], [2.2, 7.797, 19.792], [0.956, 7.64, 21.832], [10.329, 0.632, 25.474], [5.031, 9.383, 23.516], [7.693, 1.752, 15.046], [1.604, 2.813, 16.496], [1.197, 4.127, 24.001], [2.637, 4.126, 25.527], [5.078, 7.631, 25.474], [9.034, 5.877, 25.101], [0.973, 4.216, 21.821], [7.888, 4.127, 25.529], [2.31, 2.377, 23.713], [10.03, 2.33, 21.39], [7.153, 7.055, 16.219], [1.016, 9.389, 19.882], [7.589, 4.151, 20.346], [4.395, 4.771, 16.918], [2.638, 0.626, 25.527], [0.098, 5.774, 15.194], [6.208, 4.108, 21.913], [0.917, 0.633, 21.868], [7.56, 2.378, 23.714], [3.782, 5.876, 25.102], [3.783, 9.375, 25.101], [6.447, 4.128, 24.002], [3.552, 2.573, 19.735], [4.818, 9.409, 21.331], [7.51, 7.57, 20.128], [2.31, 9.377, 23.712], [6.169, 0.648, 21.721], [6.172, 7.65, 21.858], [6.424, 5.86, 20.04], [3.644, 4.194, 21.642], [3.659, 9.557, 13.42], [6.084, 2.753, 19.769], [8.936, 0.598, 21.47], [3.663, 7.536, 21.215], [4.804, 2.415, 21.404], [1.197, 0.627, 24.001], [9.034, 2.377, 25.102], [10.329, 4.132, 25.471], [10.283, 2.384, 23.517], [7.994, 7.869, 17.975], [7.888, 7.627, 25.526], [1.198, 7.627, 23.999], [9.033, 9.377, 25.101], [2.638, 7.625, 25.525], [10.282, 9.386, 23.515], [10.281, 5.886, 23.516], [2.168, 4.105, 20.088], [8.952, 4.17, 21.79], [8.934, 9.341, 19.597], [10.195, 5.924, 21.433], [2.31, 5.875, 23.712], [10.148, 9.455, 21.4], [6.447, 7.627, 24.001], [1.128, 5.962, 19.879], [6.447, 0.626, 24.0], [0.912, 2.489, 19.934], [7.56, 5.876, 23.715], [10.329, 7.632, 25.472], [3.604, 9.416, 19.509], [3.783, 2.376, 25.103], [5.032, 2.383, 23.518], [5.078, 4.131, 25.474], [5.079, 0.628, 25.473], [5.031, 5.886, 23.517], [3.92, 5.377, 19.447], [2.237, 0.727, 19.865], [3.772, 6.237, 12.862], [4.701, 2.487, 17.952], [7.588, 6.122, 12.95], [7.387, 0.748, 19.79], [5.607, 6.899, 17.687], [5.787, 9.523, 13.837], [10.344, 5.697, 17.972], [2.792, 1.55, 17.521], [8.863, 7.688, 15.258], [5.152, 1.022, 14.722], [2.973, 1.174, 14.159], [6.209, 9.143, 19.792], [2.956, 3.296, 15.18], [5.077, 9.21, 17.82], [5.803, 0.717, 18.026], [2.515, 7.961, 12.813], [4.414, 4.87, 14.654], [8.689, 2.561, 19.775], [5.773, 3.487, 13.996], [6.638, 1.26, 12.699], [3.706, 0.639, 21.502], [9.517, 0.709, 15.303], [1.488, 4.252, 17.97], [8.923, 7.622, 21.528], [1.147, 8.018, 14.378], [6.223, 6.251, 14.599], [4.369, 6.19, 10.769], [1.235, 4.591, 11.493]]}, "structure_after_r2SCAN": {"cell_angstrom": [10.5, 10.5, 31.0], "elements": "O Si O Si O O O Si Si Si Si O O O O O O O Si O O O O O O O O Si Si O O O Si Si Si Si O O O O O Si O Si Si O O Si O O O Si Si Si O O Si O O O O O O O O O O Si Si O O Si O O O Hf Hf O O O O Hf Hf O O Hf O O O Hf Hf O Hf O O O O O O Hf Hf Hf O Hf Hf O O O O O O O O O Hf Hf Hf O O O O Hf Hf O O O Hf O O Hf O Hf Hf O Hf O O O O Hf O O O O O Eu O Lu Lu Eu O Eu Lu O O O Eu O O Eu O Lu Lu O O O O Lu O O O O Eu O", "tags": "000111001000100001110011001000101100001100001110000111111100111110111110122111221122221221111121112222111211111111122221222222111121212122122222111111111111111111111111111111", "positions_angstrom": [[5.39, 8.342, 6.104], [2.246, 3.444, 6.188], [2.34, 6.485, 8.172], [9.34, 9.094, 12.372], [9.09, 5.267, 10.959], [10.287, 7.711, 12.69], [1.194, 2.421, 5.471], [0.856, 8.887, 6.687], [7.778, 4.486, 10.347], [4.861, 2.137, 6.803], [2.404, 6.354, 6.543], [0.125, 1.775, 7.796], [9.601, 9.435, 10.748], [1.341, 10.381, 6.249], [5.27, 7.155, 8.42], [6.27, 3.005, 6.815], [5.158, 4.375, 8.663], [1.647, 2.098, 10.106], [10.561, 7.563, 14.417], [10.28, 3.57, 15.674], [3.773, 2.955, 5.896], [7.704, 4.504, 8.698], [9.37, 10.725, 16.701], [8.682, 5.65, 16.4], [3.962, 6.274, 6.174], [1.108, 8.76, 8.284], [2.51, 7.75, 10.455], [6.443, 4.4, 7.668], [5.823, 9.786, 6.718], [7.312, 9.922, 6.129], [7.371, 0.322, 10.413], [1.628, 7.661, 5.948], [2.194, 3.162, 11.256], [6.978, 1.729, 11.086], [0.986, 2.712, 8.776], [5.941, 8.342, 9.276], [6.418, 5.698, 6.675], [5.719, 9.681, 8.347], [9.637, 10.355, 13.296], [7.808, 8.508, 12.381], [4.353, 1.982, 8.354], [0.433, 1.247, 6.292], [5.031, 0.62, 6.244], [8.786, 10.09, 6.682], [9.549, 9.374, 17.524], [5.296, 8.217, 10.724], [8.877, 4.946, 13.749], [1.553, 7.498, 9.186], [9.752, 8.802, 6.419], [9.444, 0.815, 5.83], [1.853, 4.984, 5.853], [4.446, 6.614, 17.51], [0.137, 5.124, 10.458], [9.545, 4.925, 15.192], [0.261, 8.378, 17.219], [3.297, 7.769, 17.451], [6.486, 2.173, 14.146], [5.583, 2.326, 10.521], [0.121, 3.906, 9.423], [8.699, 10.322, 8.297], [7.567, 8.301, 9.415], [2.68, 2.332, 12.459], [6.588, 5.318, 11.076], [0.351, 6.555, 9.75], [9.37, 6.43, 19.196], [2.088, 3.343, 7.787], [1.292, 1.5, 15.275], [8.363, 9.703, 9.748], [4.607, 3.065, 9.51], [8.011, 2.935, 10.792], [3.485, 3.845, 10.398], [5.295, 6.881, 6.818], [6.465, 9.063, 15.308], [8.38, 1.296, 24.978], [8.052, 10.046, 23.164], [5.312, 6.465, 20.899], [2.706, 8.378, 19.436], [1.472, 8.278, 21.303], [10.821, 1.301, 24.927], [5.523, 10.052, 22.968], [7.866, 2.192, 14.878], [1.827, 3.29, 16.242], [1.69, 4.796, 23.453], [3.129, 4.795, 24.979], [5.57, 8.301, 24.926], [9.526, 6.546, 24.553], [1.435, 4.865, 21.301], [8.38, 4.796, 24.982], [2.803, 3.046, 23.165], [10.495, 2.982, 20.856], [7.354, 7.345, 15.897], [1.454, 9.909, 19.333], [8.043, 4.832, 19.808], [4.628, 5.271, 16.56], [3.13, 1.295, 24.979], [0.331, 6.064, 15.09], [6.69, 4.754, 21.376], [1.398, 1.264, 21.321], [8.052, 3.047, 23.166], [4.274, 6.545, 24.554], [4.275, 10.044, 24.553], [6.94, 4.798, 23.454], [3.997, 3.248, 19.222], [5.326, 10.07, 20.825], [7.949, 8.212, 19.718], [2.802, 10.046, 23.165], [6.67, 1.335, 21.182], [6.674, 8.318, 21.349], [6.837, 6.514, 19.54], [4.117, 4.812, 21.155], [3.77, 9.741, 13.19], [6.539, 3.457, 19.208], [9.457, 1.238, 20.86], [4.177, 8.187, 20.823], [5.296, 3.065, 20.877], [1.689, 1.296, 23.454], [9.526, 3.047, 24.555], [10.821, 4.801, 24.923], [10.775, 3.053, 22.969], [8.16, 8.443, 17.497], [8.381, 8.296, 24.978], [1.69, 8.296, 23.451], [9.525, 10.046, 24.554], [3.13, 8.295, 24.977], [10.774, 10.055, 22.967], [10.774, 6.555, 22.968], [2.594, 4.74, 19.628], [9.42, 4.838, 21.243], [9.358, 9.817, 19.111], [10.622, 6.582, 20.93], [2.802, 6.545, 23.164], [10.622, 10.075, 20.869], [6.94, 8.296, 23.453], [1.512, 6.61, 19.363], [6.939, 1.296, 23.452], [1.364, 3.121, 19.405], [8.053, 6.545, 23.167], [10.821, 8.301, 24.924], [4.08, 9.943, 19.035], [4.275, 3.045, 24.555], [5.525, 3.052, 22.97], [5.57, 4.8, 24.926], [5.571, 1.298, 24.925], [5.524, 6.555, 22.969], [4.223, 6.092, 19.051], [2.706, 1.3, 19.328], [3.784, 6.463, 12.76], [5.151, 3.127, 17.488], [7.815, 6.352, 12.748], [7.893, 1.405, 19.168], [5.835, 7.407, 17.254], [5.985, 9.642, 13.332], [10.793, 6.346, 17.53], [3.292, 2.079, 16.991], [9.035, 7.897, 14.841], [5.409, 1.055, 14.67], [3.186, 1.276, 14.272], [6.676, 9.798, 19.297], [2.998, 3.776, 14.801], [5.556, 9.869, 17.284], [6.24, 1.393, 17.532], [2.538, 8.2, 12.701], [4.546, 5.186, 14.405], [9.184, 3.272, 19.231], [5.736, 3.57, 13.938], [6.777, 1.391, 12.64], [4.225, 1.291, 20.946], [9.738, 1.256, 14.972], [1.866, 4.844, 17.522], [9.412, 8.27, 21.096], [1.458, 8.324, 14.453], [6.417, 6.49, 14.272], [4.341, 6.194, 10.708], [1.282, 4.548, 11.487]]}, "run_times": ["melt and quench of 2 cells with the learned potential PET-MAD, 64 runs (174 atoms): 2,977 to 5,186 s each on 4 vCPUs (AMD EPYC, Intel Xeon).", "r²SCAN relaxation in VASP, 128 runs (174 atoms): 2,202 to 7,858 s each on 16 vCPUs (AMD EPYC, Intel Xeon).", "HSE06 single point in VASP, 4 runs (174 atoms): 1,638 to 2,605 s each on 16 vCPUs (AMD EPYC, Intel Xeon)."]}